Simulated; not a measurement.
{"formula": "Nb3As", "space_group": "P4_2/n", "property": "optical response and colour of a metal", "method": {"name": "r²SCAN", "program": "dft", "known_error": "In our tests on 21 metals, its reflectance near 633 nm missed the measured one by 4 percentage points in the median, but by 19 to 28 in copper, TiN and AuAl₂, and in an earlier test by 38 in VN."}, "notes": ["The spectrum is that of independent particles, without local fields or spin–orbit coupling. The free electrons' damping isn't calculated, but taken as 0.1 eV. The transitions between bands are smeared by 0.1 eV, and their lifetimes, which would smooth peaks and dips, are left out.", "A reflectance is a flat surface's at normal incidence, and the colour is that of its mirror reflection in daylight. They and ε are means over polarisations. The film is free-standing and has that mean ε, and the sunlight is AM1.5G. The sphere is far smaller than the wavelength, and a value for a range is a mean over photon energy.", "The lowest plasmon is taken as the first energy at which ε₁ rises through zero with an ε₂ under 2, or under 5 if that zero is sharp. The strongest peak of energy loss can lie far higher. Over 8 eV ε₁ often grazes zero, so the plasmon can be many eV wide, and another zero could have counted. Its energy hasn't been tested against measurement."], "caution": "The crystal's structure or ground state is in some doubt; see the notes after the results.", "structure": {"origin_choice": 2, "cell": {"a": 10.307, "c": 5.229}, "sites": [["Nb", "8g", 0.0362, 0.5559, 0.2394], ["Nb", "8g", 0.1011, 0.2384, 0.0196], ["Nb", "8g", 0.1563, 0.6657, 0.7264], ["As", "8g", 0.0436, 0.2286, 0.521]], "relaxed_in": "r²SCAN", "starting_structure": "a measured one from the Crystallography Open Database"}, "values": {"unscreened_plasma_energy_of_free_electrons_eV": 1.95, "polarisation_of_plasmon_and_onset": "none, as they are those of the mean ε", "lowest_plasmon_eV": 21.35, "interband_onset_eV": null, "reflectance_percent": {"450 nm": 54, "550 nm": 57, "633 nm": 58, "650 nm": 58}, "permittivity_at_633_nm": {"ε1": 0.42, "ε2": 26}, "interband_ε2": {"0.5 eV": 100, "0.75 eV": 65, "1 eV": 49, "1.25 eV": 40, "1.5 eV": 34, "2 eV": 26, "3 eV": 18, "5 eV": 12}, "colour_CIELAB": {"L*": 80, "a*": 0, "b*": 2, "C*": 2}, "sunlight_absorbed_by_an_opaque_piece_percent": 39, "daylight_through_a_10_nm_film_percent": 18, "width_of_hyperbolic_range_eV": 0.0, "absorption_of_a_small_sphere_in_water_um2_per_um3": {"400 to 700 nm": 12, "700 to 1350 nm": 4.0}, "mean_interband_ε2_from_800_to_2500_nm": 53}, "ground_state": {"method": "r²SCAN", "program": "dft", "energy_above_hull_meV_per_atom": 0, "magnetic_order": "none"}, "notes_on_the_results": {"notes": ["The free electrons' plasma energy is 1.95 eV (1.9 across c and 2.0 along c). The mean ε₁ first rises through zero at 1.38 eV, but with an ε₂ of 36 that is too damped to count as a plasmon. The lowest zero that is sharp, or has little loss, is the plasmon at 21.35 eV.", "The mean ε₂ of the transitions between bands is already over 1 at 0.3 eV, the lowest energy that is looked at, so no onset is given. A clear window, in which it stays under 1 just above the plasmon, is looked for only where the plasmon lies under 5 eV.", "At 633 nm, by axis, ε is 0.71 + 27i across c and −0.16 + 24i along c.", "The absorption of a small sphere of it in water has no strong, clear peak between 0.5 and 5 eV, but rises to 44 μm² per μm³ by 5 eV. The sphere's plasmon needs ε₁ near −3.5 and a small ε₂.", "From 2.34 eV to 3.24 eV, ε₁ is negative for one polarisation and positive for another, and that is the widest of several such stretches. But to count as hyperbolic it has to be larger in size than ε₂ in both, and no such range is 0.05 eV wide. Within that stretch it comes nearest at 3.00 eV, where ε is −1.9 + 18i across c and 0.74 + 16i along c.", "The remaining notes are on the crystal's structure and ground state.", "Learned potentials relaxed some other structures of this formula and put them higher, and DFT didn't calculate them, so one may still be lower."]}, "run_times": {"this_property": ["r²SCAN single point with independent-particle optics (32 atoms, 108 k-points, 283 empty bands): 2.2 h on 16 vCPUs (AMD EPYC)."]}}